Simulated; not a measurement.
{"formula": "CuGaF5", "space_group": "Immm", "property": "magnetic ground state among collinear orders", "method": {"name": "r²SCAN", "program": "dft", "known_error": "On insulators without a U in our tests, it told rightly whether a magnet has a net moment or is an antiferromagnet in 124 of 135, missed measured ordered moments by 0.4 μB on average, and gave an order to 9 of 22 that really have none. Its competing phases and elements may have used any of our builds. Put on one zero, their energies agreed within 0.13 meV per atom in nine of ten, but about one magnetic run in fifty ended in another state."}, "notes": ["The moments are spins alone, and a site's is that within a sphere whose radius is about 0.4 of its atom's shortest bond.", "A label such as F3 counts that element's sites, in the structure's order."], "caution": "Some of these results are doubtful; see the notes after them.", "structure": {"cell": {"a": 3.698, "b": 6.223, "c": 7.455}, "sites": [["Cu", "2a", 0, 0, 0], ["Ga", "2c", 0.5, 0.5, 0], ["F", "2d", 0.5, 0, 0.5], ["F", "4h", 0, 0.3009, 0.5], ["F", "4i", 0, 0, 0.2457]], "relaxed_in": "r²SCAN", "starting_structure": "a calculated one from the Alexandria database"}, "values": {"magnetic_order": "antiferromagnetic", "kind_of_order_is_decided_in_this_method": true, "net_moment_μB_per_formula_unit": 0.0, "site_moments_μB": {"Cu": [0.78, -0.78], "F3": [0.04, -0.04]}, "list_of_orders": [{"order": "the ground state's order (spins opposed in all of the Cu–Cu pairs at 3.70 Å, half at 5.20 Å, all at 6.22 Å and none at 7.46 Å)", "energy_meV_per_magnetic_atom": -4.6}, {"order": "spins opposed in all of the Cu–Cu pairs at 3.70 Å, half at 5.20 Å, all at 6.22 Å and all at 7.46 Å", "energy_meV_per_magnetic_atom": -4.6}, {"order": "spins opposed in all of the Cu–Cu pairs at 3.70 Å, half at 5.20 Å, none at 6.22 Å and all at 7.46 Å", "energy_meV_per_magnetic_atom": -4.6}, {"order": "spins opposed in half of the Cu–Cu pairs at 3.70 Å, 3/4 at 5.20 Å, half at 6.22 Å and none at 7.46 Å", "energy_meV_per_magnetic_atom": -3.3}, {"order": "parallel spins", "energy_meV_per_magnetic_atom": 0}]}, "ground_state": {"method": "r²SCAN", "program": "dft", "energy_above_hull_meV_per_atom": 62}, "notes_on_the_results": {"notes": ["By their coarse meshes of k-points, the list's energies can be several meV off.", "Spins are opposed in all of the Cu–Cu pairs at 3.70 Å and in half at 5.20 Å. The spins form alternating (110) layers, 3.2 Å apart.", "This is the lowest state found from eight collinear starts. The list's distances and energies, per Cu, are from rougher runs with fewer k-points, on the structure relaxed from parallel spins. With the full k-points, and relaxed only where that promised a gain, this state lies 4.6 meV per Cu below parallel spins. Relaxing this order promised next to no gain, so its structure is the one to which the parallel start relaxed. The list leaves out further states, from −2.0 up.", "Without a U, the gap in r²SCAN of a compound with moments on an open d shell can be several times too narrow."]}}